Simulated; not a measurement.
{"formula": "VNi12Sn3", "space_group": "P4/mmm", "property": "plasma frequency and Fermi velocity", "method": {"name": "r²SCAN", "program": "The DFT code and BoltzTraP2 26.3.1", "known_error": "In our tests on 28 metals, its plasma frequencies missed the measured ones by 13% in the median and were mostly too high, most of all in the magnets Fe and FeSn, at 1.7 and 2.6 times the measured."}, "notes": ["BoltzTraP2 interpolated the bands from 693 irreducible k-points. The sums over the Fermi surface are at 300 K, without spin–orbit coupling. The plasma frequency is Drude's, unscreened. All electrons are taken to have one mean free path λ, which isn't calculated. Correlations that make electrons heavier are left out."], "structure": {"cell": {"a": 3.655, "c": 14.507}, "sites": [["V", "1a", 0, 0, 0], ["Ni", "1c", 0.5, 0.5, 0], ["Ni", "1d", 0.5, 0.5, 0.5], ["Ni", "2h", 0.5, 0.5, 0.2424], ["Ni", "4i", 0, 0.5, 0.1127], ["Ni", "4i", 0, 0.5, 0.3716], ["Sn", "1b", 0, 0, 0.5], ["Sn", "2g", 0, 0, 0.2448]], "relaxed_in": "r²SCAN", "starting_structure": "a calculated one from the Alexandria database"}, "values": {"plasma_frequency_eV": 1.98, "rms_fermi_velocity_1e5_m_per_s": 2.65, "resistivity_times_mean_free_path_1e-16_ohm_m2": 34.6, "lowest_plasma_frequency_eV": 1.4, "highest_plasma_frequency_eV": 2.21, "resistivity_times_mean_free_path_along_best_axis_1e-16_ohm_m2": 27.5, "resistivity_times_mean_free_path_along_worst_axis_1e-16_ohm_m2": 72.7}, "ground_state": {"method": "r²SCAN", "program": "dft", "energy_above_hull_meV_per_atom": 5, "magnetic_order": "none"}, "notes_on_the_results": {"notes": ["The plasma frequency is 2.21 eV in the ab plane and 1.40 along c, with a root mean square of 1.98. On their own k-mesh, these sums have 0.26 states per eV and atom at the Fermi level.", "The resistivity times λ is 27.5 × 10⁻¹⁶ Ω m² in the ab plane and 72.7 along c, with a harmonic mean of 34.6."]}, "run_times": {"this_property": ["r²SCAN single point with band energies, 8 runs (16 atoms, 256 k-points): from 13 s (bands at 275 k-points) to 59 s (bands at 320 k-points) on 16 vCPUs, summing to 4.7 min.", "BoltzTraP2, band interpolation and Boltzmann transport, 4 runs (16 atoms, 14 bands): from 3 s (56 irreducible k-points) to 6 s (693 irreducible k-points) on 4 vCPUs (Intel Xeon), summing to 17 s.", "Together these used 76 vCPU-minutes."]}}